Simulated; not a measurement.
{"formula": "ThCd3", "space_group": "P6_3/mmc", "property": "relaxed structure and formation energy", "method": {"name": "r²SCAN", "program": "our DFT code", "known_error": "On alloys and other crystals with few anions or none in our tests, it missed measured formation enthalpies by 0.05 eV per atom and volumes by 1.5% on average. Its competing phases and elements may have used one too. Put on one zero, their energies agreed within 0.13 meV per atom in nine of ten, but about one magnetic run in fifty ended in another state."}, "notes": ["A learned potential took the relaxation's first steps, and DFT finished it. No distortion of lower symmetry was looked for, except any that an order of spins or orbitals brings, so the crystal may be unstable against one.", "The values with spin–orbit coupling rest on a further run, with no atom moved. All the others leave it out. In our tests on ThN and ThTe, the coupling raised the formation energy by 0.01 eV per atom in our DFT code, but by 0.06 and 0.03 in VASP.", "The hull is built from a list of measured and predicted phases of these elements, in the same method. Most of those were relaxed by a learned potential and then loosely by DFT, which in a few left the potential's cell as it was.", "In our tests the cohesive energies of Th to Cm missed by up to 1 eV per atom.", "The states at the Fermi level are averaged over about 0.1 eV.", "The formation energy is relative to fcc Th and hcp Cd.", "Thorium has no stable isotope, so this crystal is radioactive."], "values": {"formation_energy_eV_per_atom": -0.186, "energy_above_hull_meV_per_atom": 3, "cohesive_energy_eV_per_atom": 2.47, "band_gap_eV": 0.0, "states_at_fermi_level_per_eV_per_atom": 0.46, "unenhanced_sommerfeld_coefficient_mJ_per_K2_per_mol_of_atoms": 1.08, "density_g_per_cm3": 9.51, "volume_Å3_per_atom": 24.85, "magnetic_order": "none", "formation_energy_with_spin_orbit_eV_per_atom": -0.189, "band_gap_with_spin_orbit_eV": 0.0, "states_at_fermi_level_with_spin_orbit_per_eV_per_atom": 0.45, "dimensions_of_bonding": 3, "is_polar": false, "nearest_neighbours_Å": {"Cd–Cd": 3.07, "Th–Cd": 3.24}, "neighbours": {"Th": "12 Cd (6 at 3.24 and 6 at 3.41 Å) [anticuboctahedron]", "Cd": "8 Cd (4 at 3.07, 2 at 3.17 and 2 at 3.65 Å) and 4 Th (2 at 3.24 and 2 at 3.41 Å) [anticuboctahedron]"}, "lowest_mixture_of_other_formulas": [{"formula": "Th3Cd11", "space_group": "Immm", "share_of_atoms": 0.7, "formation_energy_eV_per_atom": -0.179, "structure_is_from": "Alexandria"}, {"formula": "ThCd2", "space_group": "P6/mmm", "share_of_atoms": 0.3, "formation_energy_eV_per_atom": -0.214, "structure_is_from": "the Materials Project"}], "energy_above_that_mixture_meV_per_atom": 3}, "structure": {"cell": {"a": 6.82, "c": 4.934}, "sites": [["Th", "2c", "1/3", "2/3", 0.25], ["Cd", "6h", 0.845, 0.69, 0.25]], "relaxed_in": "r²SCAN", "before_relaxation": {"source": "a calculated one from the Materials Project", "space_group": "P6_3/mmc", "cell": {"a": 6.833, "c": 4.927}, "sites": [["Th", "2c", "1/3", "2/3", 0.25], ["Cd", "6h", 0.8453, 0.6906, 0.25]]}}, "notes_on_the_results": {"notes": ["Learned potentials relaxed some other structures of this formula and put them higher, and DFT didn't calculate them. The nearest are in space groups Fm-3m and Pm-3m, and are estimated to lie about 60 and 85 meV per atom higher.", "The relaxed crystal is itself among the listed phases, one from the Materials Project, and the Materials Project or the COD lists a sample in its space group.", "No lower state came from starting with parallel or opposed spins."]}, "run_times": {"relaxation_and_ground_state": ["Our DFT code, r²SCAN single point, 12 runs: from 5 s (8 atoms, 200 k-points, light settings) to 22 s (8 atoms, 640 k-points) on 4 vCPUs, summing to 2.1 min.", "Our DFT code, r²SCAN single point (16 atoms, 144 k-points, spin-polarised, light settings): 16 s on 16 vCPUs (AMD EPYC).", "Our DFT code, r²SCAN relaxation (8 atoms, 288 k-points, 5 steps): 25 s on 4 vCPUs (Intel Xeon 6975P-C).", "Our DFT code, r²SCAN single point with band energies (8 atoms, 288 k-points, bands at 116 k-points): 71 s on 4 vCPUs (AMD EPYC 7R43).", "Our DFT code, r²SCAN single point with density of states (8 atoms, 150 k-points, 1,200-point k-mesh for the density of states): 13 s on 4 vCPUs (AMD EPYC).", "Our DFT code, r²SCAN+SOC single point with density of states (8 atoms, 150 k-points, 1,200-point k-mesh for the density of states): 17 s on 16 vCPUs (Intel Xeon).", "Together these used 25 vCPU-minutes."]}}